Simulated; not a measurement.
{"formula": "BaRhH3", "space_group": "C222_1", "property": "spin–orbit splittings at the band edges", "method": {"name": "r²SCAN with spin–orbit coupling", "program": "dft", "known_error": "In our tests on 11 semiconductors with no atom heavier than tellurium, r²SCAN's split-off energies were typically 5% under the measured ones (in Carrier and Wei, arXiv:cond-mat/0403409), while its gaps are usually too narrow, and its spin splittings have had only one test against measurement (Sakano et al., arXiv:1205.3005)."}, "notes": ["The bands, and so the gap, were made self-consistent with spin–orbit coupling, with no atom moved.", "Coordinates of k are in the reciprocal axes of the conventional cell."], "values": {"r²SCAN_gap_without_the_coupling_eV": 0.98, "r²SCAN_gap_with_the_coupling_eV": 0.94, "valence_top_at": "near k = (0.51, 0, 0)", "conduction_bottom_at": "zone-boundary point k = (0.5, 0.5, 0)", "valence_spin_splitting_meV": 4, "conduction_spin_splitting_meV": 0, "conduction_spin_splitting_coefficient_α_eV_Å": "under 0.05"}, "structure": {"cell": {"a": 4.419, "b": 13.102, "c": 5.049}, "sites": [["Ba", "4b", 0, 0.1269, 0.25], ["Rh", "4b", 0, 0.4094, 0.25], ["H", "4a", 0.5289, 0, 0], ["H", "8c", 0.0045, 0.3191, 0.0314]], "relaxed_in": "r²SCAN", "starting_structure": "a calculated one from the Alexandria database"}, "ground_state": {"method": "r²SCAN", "program": "dft", "energy_above_hull_meV_per_atom": 25, "magnetic_order": "none"}, "notes_on_the_results": {"notes": ["Without the coupling, neither edge is a threefold level that lies clear of the other bands, so no split-off energy is given.", "Spins at the valence edge: the band's two branches lie 3.8 meV apart. The edge is a valley away from the k-points at which time reversal makes them meet, so it has no linear coefficient. Of such points the band comes nearest to the edge at the zone-boundary point k = (0.5, 0.5, 0), 20 meV lower, near which its branches part by 2αk, with α of 0.07 eV Å roughly along [1 0 0] and next to nothing across it.", "Spins at the conduction edge: the band's two branches lie within 1 meV of each other. Near the zone-boundary point k = (0.5, 0.5, 0) they have no splitting that is linear in k, or one with a coefficient under 0.05 eV Å. The fit gives about 0.043, which is too small to be resolved here.", "The remaining notes are on the crystal's structure and ground state.", "At its size, the gap in r²SCAN is typically 20 to 40% too narrow, by our tests, and can be under half the real one."]}, "run_times": {"this_property": ["r²SCAN+SOC single point with band energies (10 atoms, 120 k-points, with a search for the band edges over many further k-points): 30 s on 16 vCPUs (Intel Xeon)."]}}